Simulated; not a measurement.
{"formula": "AgSeF6", "space_group": "Fm-3m", "property": "magnetic ground state among collinear orders", "method": {"name": "r²SCAN", "program": "dft", "known_error": "On oxides and halides that come out as metals without a U in our tests, it told rightly whether a magnet has a net moment or is an antiferromagnet in 25 of 44, and gave moments to 32 of 38 that have no magnetic order. Its competing phases and elements may have used any of our builds. Put on one zero, their energies agreed within 0.13 meV per atom in nine of ten, but about one magnetic run in fifty ended in another state."}, "caution": "Some of these results are doubtful; see the notes after them.", "values": {"magnetic_order": "none", "kind_of_order_is_decided_in_this_method": true, "net_moment_μB_per_formula_unit": 0.0}, "structure": {"cell": {"a": 8.29}, "sites": [["Ag", "4a", 0, 0, 0], ["Se", "4b", 0.5, 0.5, 0.5], ["F", "24e", 0.2751, 0, 0]], "relaxed_in": "r²SCAN", "starting_structure": "a calculated one from the Alexandria database"}, "ground_state": {"method": "r²SCAN", "program": "dft", "energy_above_hull_meV_per_atom": 74}, "notes_on_the_results": {"notes": ["The crystal's relaxation moved far from the starting structure.", "The crystal's relaxation began in space group C2/m with 8 atoms in the primitive cell, and ended within 0.03 Å of the higher symmetry of space group Fm-3m.", "No lower state came from starting with parallel or opposed spins.", "In our runs, under 1% of the halogen-rich crystals that began from a measured structure were metals without moments. So the real crystal may distort, split its valences or take moments, and have a gap, though HSE06 seldom opened one in such a metal's own structure."]}}